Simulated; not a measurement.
{"formula": "MoCoIr2", "space_group": "Ama2", "property": "orbital make-up of the electronic states", "method": {"name": "r²SCAN, with Löwdin's projections of the states", "program": "our DFT code", "known_error": "In our tests on 61 crystals, our DFT code and VASP agreed within 0.05 eV on a centre and 1 point on a share nine times in ten, but another choice of orbitals often changes a share by 10 to 60% of itself, and typically moves a centre by 0.1 eV, or by 0.3 for an early metal's d and 0.7 for a metal's p."}, "notes": ["Our DFT code projects the states on free atoms' orbitals, made orthogonal by Löwdin's method, and our own script averages over energy, so counts and shares are approximate.", "A shell's centre is the mean energy of the middle 80% of its filled states, over all its element's atoms, and its marks are the means around their 10% and 90% points. Its count includes its share of the bonds, so a formally empty shell has one too.", "Energies are from the Fermi level, and states are counted down to −12 eV, or −17 for Mo 4d. A shell may have gaps between its marks, so its centre is a mean and needn't be a level. Weight in a distant band can pull a mark far out, and the centre too.", "Densities of states are of both spins, and are converged to about 5%, except beside narrow peaks and in dips. Those at the Fermi level are averaged over about 0.1 eV, so beside a steep edge they take in its tail.", "The rest of the states lies in shells that aren't named, such as most elements' outer s, or in no orbital, as between the atoms. Most metals' empty p shells aren't projected on, so their neighbours' counts and shares take in part of that weight.", "These states are calculated without spin–orbit coupling, which would split Ir 5d.", "The remaining notes are on the crystal's structure and ground state.", "r²SCAN puts the magnetic metals Cr, Fe and Co too low in energy beside many of their compounds, so one that has been made can seem unstable, most of all where that element is among its competing phases.", "r²SCAN can give a metal moments that are too large, or that the real one lacks, and can choose the wrong order."], "values": {"filled_shells": {"Mo 4d": {"electrons_per_atom": 5.2, "centre_eV": -3.57, "lower_mark_eV": -6.5, "upper_mark_eV": -1.1}, "Co 3d": {"electrons_per_atom": 7.7, "centre_eV": -2.52, "lower_mark_eV": -4.8, "upper_mark_eV": -0.8}, "Ir 5d": {"electrons_per_atom": 7.9, "centre_eV": -4.0, "lower_mark_eV": -6.5, "upper_mark_eV": -1.3}}, "states_at_the_fermi_level_per_eV_per_atom": 0.52, "mean_states_per_eV_per_atom_in_ranges_from_the_fermi_level": {"−1.5 to 0 eV": 0.85, "−0.3 to 0 eV": 0.46, "0 to 0.3 eV": 0.66, "0 to 1.5 eV": 1.01}, "shares_at_the_fermi_level_percent": {"Ir 5d": 35, "Mo 4d": 30, "Co 3d": 25, "the rest": 9}, "states_at_the_fermi_level_per_eV_per_atom_of_its_element": {"Mo 4d": 0.63, "Co 3d": 0.52, "Ir 5d": 0.36}}, "structure": {"cell": {"a": 4.33, "b": 9.387, "c": 5.377}, "sites": [["Mo", "4b", 0.25, 0.1657, 0], ["Co", "4b", 0.25, 0.4191, 0.2616], ["Ir", "4b", 0.25, 0.1642, 0.5145], ["Ir", "4b", 0.25, 0.4194, 0.7563]], "relaxed_in": "r²SCAN", "starting_structure": "a calculated one from the Open Quantum Materials Database"}, "ground_state": {"method": "r²SCAN", "program": "our DFT code", "energy_above_hull_meV_per_atom": 53, "magnetic_order": "antiferromagnetic"}, "notes_on_the_results": {"notes": ["Within 1.5 eV of the Fermi level the density of states, per eV and atom and averaged over about 0.1 eV, is highest (1.42) at +1.05 eV. Within 1.5 eV of the Fermi level it is lowest (0.45) at −0.15 eV."]}, "run_times": {"this_property": ["Our DFT code, r²SCAN single point with density of states (32 atoms, 128 k-points, 630-point k-mesh for the density of states, spin-polarised): 14 min on 16 vCPUs (Intel Xeon)."]}}